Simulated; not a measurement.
{"formula": "La5Si2", "space_group": "C2/c", "property": "magnetic ground state among collinear orders", "method": {"name": "r²SCAN", "program": "dft", "known_error": "On metals with no moment on V to Ni or in an f shell in our tests, it told rightly whether a magnet has a net moment or is an antiferromagnet in 4 of 7, gave moments to 7 of 18 that have no magnetic order, and made weak magnets' moments several times too large. Its competing phases and elements may have used one too. Put on one zero, their energies agreed within 0.13 meV per atom in nine of ten, but about one magnetic run in fifty ended in another state."}, "notes": ["The moments are spins alone, and a site's is that within a sphere whose radius is about 0.4 of its atom's shortest bond.", "A label such as La1 counts that element's sites, in the structure's order.", "The polarisation is averaged over about 0.1 eV."], "caution": "Some of these results are doubtful; see the notes after them.", "values": {"magnetic_order": "ferromagnetic", "kind_of_order_is_decided_in_this_method": false, "net_moment_μB_per_formula_unit": 1.75, "magnetisation_T": 0.091, "site_moments_μB": {"La1": 0.1, "La2": 0.14, "La3": 0.15}, "spin_polarisation_at_fermi_level_percent": 18, "list_of_orders": [{"order": "parallel spins (0.1 μB on La)", "energy_meV_per_magnetic_atom": 0}, {"order": "parallel spins (no moment on La)", "energy_meV_per_magnetic_atom": 4.3}, {"order": "parallel spins (0.1 μB on La) with another filling of the orbitals", "energy_meV_per_magnetic_atom": 5.3}, {"order": "parallel spins", "energy_meV_per_magnetic_atom": 5.7}]}, "structure": {"cell": {"a": 16.497, "b": 6.665, "c": 8.256, "beta": 97.51}, "sites": [["La", "4e", 0, 0.1115, 0.25], ["La", "8f", 0.0911, 0.3771, 0.93], ["La", "8f", 0.2236, 0.0924, 0.318], ["Si", "8f", 0.1043, 0.1913, 0.5872]], "relaxed_in": "r²SCAN", "starting_structure": "a calculated one from the Alexandria database"}, "ground_state": {"method": "r²SCAN", "program": "dft", "energy_above_hull_meV_per_atom": 16}, "notes_on_the_results": {"notes": ["By their coarse meshes of k-points, the list's energies can be several meV off.", "The magnetic order is undecided, since a rougher run with opposed spins, which are slight within the atomic spheres, ended near or below parallel spins and wasn't followed up. The values are for the lowest of the other states. DFT often gives a metal weak moments that the real one lacks, so this one's may not be real.", "No state is clearly lower than this one, of those found from 17 collinear starts. The list's distances and energies, per La, are from rougher runs with fewer k-points, on the structure relaxed from parallel spins. With the two compared states relaxed and with the full k-points, the best other state lies 5.2 meV per La higher. The list leaves out further states, from +7.2 up. One rougher run, whose opposed spins are slight within the atomic spheres, ended 2.9 meV per La above parallel spins, and isn't counted among the other states. So parallel spins may lead by less or not at all."]}}